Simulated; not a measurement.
{"formula": "Tm2ZnS4", "space_group": "Pnma", "property": "the gap in a hybrid whose share of exact exchange follows the crystal's screening", "method": {"name": "a dielectric-dependent hybrid, starting from the crystal as relaxed in r²SCAN", "program": "dft", "run_in": "DD-r²SCANH", "in_general": "DD-r²SCANH is r²SCAN with a share 1/ε∞ of exact exchange at every range. Elements beyond Ni bring spin–orbit coupling, except beside some lanthanides. Zero-point motion, narrowing wide gaps by up to 1 eV, is omitted. Allowing for both, over 39 solids (Riemelmoser et al., 2026, Nat. Commun. 17, 8323) its mean error was 0.1 eV for gaps under 4.5 eV and 0.4 above. HSE06 rivals it only below 2 eV. The DFT code gives the permittivity and the levels, and our own scripts find the band edges among them.", "caveats": ["This hybrid has no fitted number, but its authors chose r²SCAN as its base by agreement with measured band gaps, and this crystal may have been among those compared.", "Our PAW files hold the 4f electrons of Tm in the core, as those of a trivalent ion, so its 4f moments and levels are left out unless a method treats that shell by name."]}, "notes": ["The DFT code calculated the crystal as relaxed in r²SCAN, with no atom moved, in the dielectric-dependent hybrid DD-r²SCANH, which here is r²SCAN with 18.2% exact exchange at every range.", "The 4f electrons of Tm are held in the core, so this is the gap between the other bands, and any 4f level inside it is missed. The hybrid's stated error wasn't measured on such crystals.", "The DFT code can't include spin–orbit coupling with that core."], "values": {"band_gap_by_DD-r²SCANH_in_eV": 3.89, "excess_of_the_least_direct_gap_over_the_band_gap_by_DD-r²SCANH_in_eV": 0, "electronic_permittivity_by_r²SCAN": 5.49}, "structure": {"cell": {"a": 13.311, "b": 7.748, "c": 6.253}, "sites": [["Tm", "4a", 0, 0, 0], ["Tm", "4c", 0.2345, 0.25, 0.4962], ["Zn", "4c", 0.4084, 0.25, 0.912], ["S", "4c", 0.0707, 0.25, 0.7442], ["S", "4c", 0.4099, 0.25, 0.2761], ["S", "8d", 0.1681, 0.5121, 0.2436]], "relaxed_in": "r²SCAN", "starting_structure": "a measured one from the Crystallography Open Database"}, "notes_on_the_results": {"notes": ["That share is the inverse of the electronic permittivity, which by perturbation theory in r²SCAN is 5.49, the mean of the principal values 5.44, 5.50 and 5.53.", "Band gap in DD-r²SCANH, without spin–orbit coupling: 3.89 eV, direct, at Γ."]}, "run_times": {"this_calculation": ["r²SCAN DFPT permittivity and Born charges with their ground state (28 atoms, 24 k-points, 192-point k-mesh for the field's response in a reduced basis): 5.2 min on 16 vCPUs (AMD EPYC).", "r²SCAN-based global hybrid single point with band energies (28 atoms, 18 k-points, bands at 5 k-points): 7.0 min on 32 vCPUs (Intel Xeon).", "Together these used 5.2 vCPU-hours."]}}